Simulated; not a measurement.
{"formula": "BaFe4Sb2O12", "space_group": "I4/m", "property": "dielectric response", "method": {"name": "r²SCAN+U (U = 2.5 eV on Fe) finite displacements for the vibrations and the Born charges, by forces and Berry phases, and HSE06 perturbation theory for the electronic permittivity, at 0 K, in its magnetic order", "program": "dft", "known_error": "In our tests of this method on magnetic insulators in which HSE06 gave a value, most of them with a U, the electronic permittivity was typically 5% from the measured one (12 crystals, whose mean errors reached 10%), and the static one typically 7% (15, many measured at room temperature, whose mean errors reached 21%)."}, "notes": ["Perturbation theory here doesn't take r²SCAN with spin, so the electronic permittivity is HSE06's, on the same structure.", "The indices and the reflectance, at normal incidence, hold well below the gap and above the vibrations, and the polarisability is by Clausius and Mossotti's relation. A single permittivity is a mean over directions, and the single index and the reflectance follow from the mean electronic permittivity. The principal indices are listed lowest first, and the birefringence is their spread.", "Tensors have x along a and y in the plane of a and b, and a Born tensor is that of the atom at its site's listed position, with a row for each direction of the field. An element's sites are numbered in the structure's order.", "The listed frequencies are harmonic, at Γ and transverse, with each degenerate set given once. Stability away from Γ wasn't calculated.", "The values leave out spin–orbit coupling.", "The remaining notes are on the crystal's structure and ground state.", "In our tests on oxides, the gap in r²SCAN with a U missed measured ones by 0.5 eV on average, and was about as often too wide as too narrow.", "r²SCAN+U can choose the wrong magnetic order, or give one to a crystal that really has none."], "structure": {"cell": {"a": 10.194, "c": 9.174}, "sites": [["Ba", "4e", 0, 0, 0.2219], ["Fe", "16i", 0.1482, 0.3374, 0.1657], ["Sb", "8h", 0.1684, 0.652, 0], ["O", "8h", 0.1535, 0.1965, 0], ["O", "8h", 0.1585, 0.4609, 0], ["O", "16i", 0.0427, 0.67, 0.165], ["O", "16i", 0.1523, 0.2011, 0.3371]], "relaxed_in": "r²SCAN+U (U = 2.5 eV on Fe)", "starting_structure": "a guess, made by putting other elements into another crystal's structure, and relaxing or resizing it with learned potentials"}, "values": {"static_permittivity": 17.8, "electronic_permittivity": 4.32, "ionic_permittivity": 13.5, "refractive_index": 2.08, "principal_refractive_indices": [2.038, 2.038, 2.156], "birefringence": 0.118, "reflectance_below_the_gap": 0.123, "electronic_polarisability_Å3_per_formula_unit": 29.9, "static_permittivity_tensor": [[18.0, 0, 0], [0, 18.0, 0], [0, 0, 17.4]], "electronic_permittivity_tensor": [[4.15, 0, 0], [0, 4.15, 0], [0, 0, 4.65]], "born_charges_e": [{"site": "Ba", "mean": 2.91, "tensor": [[3.3, -0.05, 0], [0.05, 3.3, 0], [0, 0, 2.12]]}, {"site": "Fe", "mean": 3.67, "tensor": [[3.73, -0.51, 0.09], [-0.54, 3.07, -0.09], [0.1, 0, 4.2]]}, {"site": "Sb", "mean": 4.8, "tensor": [[4.14, 0.84, 0], [0.83, 4.81, 0], [0, 0, 5.46]]}, {"site": "O1", "mean": -2.23, "tensor": [[-1.98, 0.33, 0], [0.45, -2.16, 0], [0, 0, -2.54]]}, {"site": "O2", "mean": -2.31, "tensor": [[-1.14, 0.01, 0], [-0.13, -3.2, 0], [0, 0, -2.6]]}, {"site": "O3", "mean": -2.29, "tensor": [[-3.16, 0.01, 0.08], [-0.03, -1.23, 0], [-0.06, 0.03, -2.47]]}, {"site": "O4", "mean": -2.24, "tensor": [[-2.24, 0.29, -0.13], [0.37, -2.06, -0.09], [-0.12, -0.11, -2.42]]}], "infrared_active_frequencies_cm-1": [51, 71, 138, 148, 188, 219, 236, 252, 258, 265, 289, 312, 318, 347, 381, 395, 408, 442, 458, 512, 532, 554, 583, 598, 675, 691, 716], "permittivity_that_each_adds": [0.7, 4.63, 0.02, 0.0, 0.05, 0.07, 0.06, 0.6, 0.03, 1.06, 1.58, 0.0, 0.2, 0.39, 0.9, 0.88, 0.9, 0.34, 0.53, 0.14, 0.01, 0.03, 0.04, 0.16, 0.02, 0.04, 0.13], "other_optical_frequencies_cm-1": [62, 80, 109, 113, 125, 131, 137, 144, 146, 150, 163, 171, 176, 231, 231, 249, 252, 273, 280, 290, 294, 294, 298, 305, 311, 335, 347, 350, 357, 376, 389, 406, 407, 411, 418, 438, 439, 461, 476, 481, 509, 524, 526, 532, 540, 546, 566, 582, 585, 636, 640, 641, 657, 679, 704, 757], "highest_polar_longitudinal_frequency_cm-1": 762}, "ground_state": {"method": "r²SCAN+U", "program": "dft", "energy_above_hull_meV_per_atom": 11, "magnetic_order": "antiferromagnetic"}, "notes_on_the_results": {"notes": ["Of the 13.5 that the ions add to the mean permittivity, 4.63 comes from the vibration at 71 cm⁻¹ (kinetic energy 80% Ba) and 1.58 from that at 289 cm⁻¹ (54% Fe, 34% O and 12% Sb). The lowest vibration that adds 0.1 or more is at 51 cm⁻¹ (82% Ba), and adds 0.70. The polar vibrations' mean frequency, weighted by what each adds and taken over inverse squares, is 104 cm⁻¹.", "The lowest optical vibration's kinetic energy is 82% Ba, and the highest one's 93% O.", "The structure's symmetry forbids piezoelectricity.", "For comparison, the crystal was relaxed again and calculated wholly in PBEsol, with a U of 3.5 eV on Fe. Its volume there is 0.3% smaller. Its gap on the k-mesh is then 1.93 eV. That gives a mean electronic permittivity of 5.51 and a static one of 22.2, with the lowest vibration at 49 cm⁻¹. That relaxation, and any run in PBEsol with phonons or Berry phases, count in this record's times, but not in its values."]}, "run_times": {"this_property": ["r²SCAN+U finite-difference Γ-point phonons with their ground state (38 atoms, 32 k-points, spin-polarised): 34 min on 16 vCPUs (Intel Xeon).", "r²SCAN+U single point with Berry-phase polarisation, 34 runs (38 atoms, 4×4×4 k-mesh, spin-polarised): 25 s to 3.0 min each on 16 vCPUs, summing to 64 min.", "HSE06 single point (38 atoms, 2×2×2 k-mesh, spin-polarised): 43 s on 16 vCPUs (AMD EPYC).", "HSE06 DFPT permittivity and Born charges with their ground state (38 atoms, 2×2×2 k-mesh, further k-points of its own for the field's response, spin-polarised): 10 min on 32 vCPUs (Intel Xeon).", "PBEsol+U single point (38 atoms, 3×3×3 k-mesh, spin-polarised): 73 s on 4 vCPUs (Intel Xeon).", "PBEsol+U single point (38 atoms, 96 k-points, spin-polarised): 51 s on 16 vCPUs (Intel Xeon).", "PBEsol+U relaxation (38 atoms, 3×3×3 k-mesh, spin-polarised, 5 steps): 35 s on 16 vCPUs (Intel Xeon).", "PBEsol+U single point with band energies, 2 runs (38 atoms, 96 k-points, spin-polarised): 42 s (bands at 34 k-points) and 77 s (bands at 6 k-points) on 16 vCPUs.", "PBEsol+U DFPT Γ-point phonons, permittivity and Born charges with their ground state (38 atoms, 32 k-points, further k-points of its own for the field's response, spin-polarised): 16 min on 16 vCPUs (Intel Xeon).", "Together these used 37 vCPU-hours."]}}